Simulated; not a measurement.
{"formula": "PtSe", "space_group": "P4_2/mmc", "property": "Seebeck coefficient against doping and temperature", "of": {"carriers": "electrons"}, "method": {"name": "Boltzmann equation at a constant relaxation time, on r²SCAN's bands with spin–orbit coupling", "program": "The DFT code and BoltzTraP2 26.3.1", "known_error": "In our tests on 18 doped crystals with gaps under 1 eV in r²SCAN, it missed 76 measured coefficients by 24 μV/K in the median, and nine in ten by under 100."}, "notes": ["BoltzTraP2 interpolated the bands from 357 k-points that symmetry leaves distinct, and misses further points near the edges by about 1 meV.", "Each mass is that of one parabolic band with as many electrons and the same conductivity or Seebeck coefficient. Those are of the electrons alone, and count the undoped crystal's own among them.", "The values without an axis are for grains of all orientations side by side.", "While one sign of carrier conducts, the coefficient depends on how the relaxation time changes with energy, and not on its length. The second set of values has scattering in proportion to the density of states, which in doped crystals missed measurements by more, nearly always falling short, and sometimes had the wrong sign.", "Doping only moves the Fermi level in the static crystal's bands, which is crude at 10²¹ per cm³. Phonon drag and polarons are left out, and whether the crystal can be so doped or so heated isn't calculated.", "The remaining notes are on the crystal's structure and ground state.", "The ground state's two gaps alone don't show whether spin–orbit coupling has inverted the bands."], "caution": "Some of these results are doubtful; see the notes after them.", "values": {"net_doping_per_cm3": [1e+18, 1e+19, 1e+20, 1e+21], "seebeck_coefficient_microvolt_per_K": {"300 K": [-410, -264, -97, -36], "600 K": [36, -115, -160, -68], "900 K": [24, -7, -155, -97]}, "seebeck_coefficient_with_scattering_by_density_of_states_microvolt_per_K": {"300 K": [-407, -224, -73, -9], "600 K": [-261, -254, -129, -19], "900 K": [-200, -198, -155, -34]}, "seebeck_coefficient_by_axis_microvolt_per_K": {"a": {"300 K": [-424, -263, -97, -35], "600 K": [-8, -146, -161, -66], "900 K": [8, -22, -160, -94]}, "c": {"300 K": [-390, -264, -97, -39], "600 K": [88, -74, -159, -72], "900 K": [45, 14, -148, -101]}}, "conductivity_over_relaxation_time_1e18_per_ohm_m_s": {"300 K": [0.041, 0.38, 3.9, 43], "600 K": [0.63, 0.75, 4.0, 43], "900 K": [2.8, 2.8, 4.8, 44]}, "conductivity_over_relaxation_time_by_axis_1e18_per_ohm_m_s": {"a": {"300 K": [0.036, 0.34, 3.5, 38], "600 K": [0.51, 0.63, 3.5, 38], "900 K": [2.3, 2.4, 4.2, 38]}, "c": {"300 K": [0.05, 0.47, 4.8, 53], "600 K": [0.88, 0.97, 4.9, 53], "900 K": [3.6, 3.7, 5.9, 54]}}, "undoped_seebeck_coefficient_microvolt_per_K": {"300 K": 109, "600 K": 57, "900 K": 28}, "undoped_seebeck_coefficient_with_scattering_by_density_of_states_microvolt_per_K": {"300 K": -421, "600 K": -259, "900 K": -200}, "undoped_seebeck_coefficient_by_axis_microvolt_per_K": {"a": {"300 K": -26, "600 K": 13, "900 K": 12}, "c": {"300 K": 240, "600 K": 108, "900 K": 48}}, "undoped_conductivity_over_relaxation_time_1e18_per_ohm_m_s": {"300 K": 0.014, "600 K": 0.63, "900 K": 2.8}, "undoped_conductivity_over_relaxation_time_by_axis_1e18_per_ohm_m_s": {"a": {"300 K": 0.011, "600 K": 0.51, "900 K": 2.3}, "c": {"300 K": 0.022, "600 K": 0.88, "900 K": 3.6}}, "undoped_carriers_of_each_sign_per_cm3": {"300 K": 1.8e+17, "600 K": 8.8e+18, "900 K": 4.1e+19}, "fermi_level_above_the_conduction_band_bottom_eV": {"300 K": [-0.07, -0.01, 0.1, 0.48], "600 K": [-0.08, -0.05, 0.08, 0.46], "900 K": [-0.04, -0.03, 0.06, 0.45]}, "conductivity_mass_in_electron_masses": {"300 K": [0.74, 0.74, 0.72, 0.66], "600 K": [0.72, 0.72, 0.71, 0.65], "900 K": [0.71, 0.71, 0.7, 0.65]}, "seebeck_mass_in_electron_masses": {"300 K": [0.76, 0.76, 0.75, 1.2], "600 K": [0.75, 0.75, 0.75, 1.2], "900 K": [0.78, 0.78, 0.78, 1.2]}, "highest_power_factor_over_relaxation_time_1e10_W_per_m_K2_s": {"300 K": 5.7, "600 K": 20, "900 K": 41}, "doping_at_that_power_factor_per_cm3": {"300 K": 1e+21, "600 K": 1e+21, "900 K": 1e+21}, "seebeck_coefficient_at_that_power_factor_microvolt_per_K": {"300 K": -36, "600 K": -68, "900 K": -97}, "with_a_coefficient_of_at_least_100_microvolt_per_K": {"highest_power_factor_over_relaxation_time_1e10_W_per_m_K2_s": {"300 K": 3.8, "600 K": 11, "900 K": 38}, "doping_at_that_power_factor_per_cm3": {"300 K": 6e+19, "600 K": 2e+20, "900 K": 9e+20}, "seebeck_coefficient_at_that_power_factor_microvolt_per_K": {"300 K": -128, "600 K": -117, "900 K": -100}}, "gap_of_these_bands_eV": 0.29}, "structure": {"cell": {"a": 3.669, "c": 6.432}, "sites": [["Pt", "2c", 0, 0.5, 0], ["Se", "2e", 0, 0, 0.25]], "relaxed_in": "r²SCAN", "starting_structure": "a calculated one, made by putting other elements into a structure from the Materials Project or the Crystallography Open Database and relaxing it with the learned potential PET-OMat"}, "ground_state": {"method": "r²SCAN", "program": "dft", "energy_above_hull_meV_per_atom": 17, "magnetic_order": "none"}, "notes_on_the_results": {"notes": ["The undoped crystal's own electrons and holes change the coefficient by 10 μV/K or more up to 10¹⁸ per cm³ at 300 K, up to 10¹⁹ at 600 K and up to 10²⁰ at 900 K, and the second set's often at heavier doping and lower temperature too. Those values, of which some even have their sign reversed, hang on the gap, and on giving electrons and holes the same relaxation time. r²SCAN usually makes a gap too narrow. HSE06 gives these bands a gap of 1.07 eV.", "The bands have a gap of 0.29 eV, against a gap of 0.20 eV without spin–orbit coupling.", "Within 0.3 eV of their bottom, the conduction bands have minima at M (one valley). Valleys with a barrier of under 15 meV between them count as one.", "The undoped values hang on the gap, and the coefficient above all on the assumption that electrons and holes have the same relaxation time. At 300, 600 and 900 K the two sets disagree even in its sign, so the bands alone don't settle it.", "The highest power factor is sought among the dopings of 10¹⁷ to 10²¹ per cm³ that give the coefficient the carriers' own sign, and leave the Fermi level within 0.5 eV of the gap. At 300, 600 and 900 K it is still rising at one of those limits. At 300, 600 and 900 K its coefficient is under 100 μV/K in size, so the carriers' own conduction of heat would leave a poor thermoelectric.", "The remaining notes are on the crystal's structure and ground state.", "In r²SCAN, a gap as narrow as this crystal's is often half the real one, or less."]}, "run_times": {"this_property": ["r²SCAN+SOC single point with band energies, 2 runs (4 atoms, 192 k-points): 9 s (bands at 3 k-points) and 15 s (bands at 50 k-points) on 4 vCPUs (AMD EPYC).", "r²SCAN+SOC single point with band energies, 2 runs (4 atoms, 192 k-points): 9 s (bands at 138 k-points) and 13 s (bands at 202 k-points) on 16 vCPUs (AMD EPYC).", "BoltzTraP2, band interpolation and Boltzmann transport (4 atoms, 5 bands, 357 irreducible k-points): 21 s on 4 vCPUs (AMD EPYC).", "BoltzTraP2, band interpolation and search for valleys (4 atoms, 5 bands, 357 irreducible k-points): 18 s on 4 vCPUs (AMD EPYC).", "Together these used 10 vCPU-minutes."]}}